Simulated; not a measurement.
{"formula": "Cs2PBr5", "space_group": "I4mm", "property": "effective masses", "method": {"name": "r²SCAN+rVV10 without spin–orbit coupling or phonons, as the bare bands' conductivity masses, averaged over each edge's carriers at 300 K", "program": "The DFT code and BoltzTraP2 26.3.1", "known_error": "In our tests against HSE06 with spin–orbit coupling, r²SCAN's mean masses were 8% off for the electrons of 12 semiconductors and 13% off for the holes of nine, which were mostly too light."}, "notes": ["A carrier's mass is the harmonic mean over directions.", "The distance to the next band is the least at one k-point, among the states within 0.1 eV of the edge.", "Values are capped at 50 mₑ. A heavier mass is only rough, and the interpolation's noise can make it far too light.", "Coordinates of k are in the reciprocal axes of the conventional cell.", "The remaining notes are on the crystal's structure and ground state.", "The gap of a halide in r²SCAN+rVV10 is typically 25 to 35% too narrow, by our tests."], "structure": {"cell": {"a": 7.839, "c": 9.705}, "sites": [["Cs", "4b", 0, 0.5, 0], ["P", "2a", 0, 0, 0.234], ["Br", "2a", 0, 0, 0.001], ["Br", "8c", 0.2338, 0.2338, 0.2498]], "relaxed_in": "r²SCAN+rVV10", "starting_structure": "a calculated one from the Alexandria database"}, "values": {"electron_mass_mₑ": 0.7, "electron_masses_by_direction_mₑ": {"in the ab plane": 0.59, "along c": 1.1}, "electron_density_of_states_mass_mₑ": 1.9, "effective_density_of_conduction_states_at_300_K_per_cm3": 6.4e+19, "conduction_bottom_at": "zone-boundary point k = (0.5, 0, 0.5)", "distance_to_the_next_conduction_band_eV": 0.74, "hole_mass_mₑ": 1.9, "hole_masses_by_direction_mₑ": {"in the ab plane": 1.3, "along c": "over 50"}, "hole_density_of_states_mass_mₑ": 4.7, "effective_density_of_valence_states_at_300_K_per_cm3": 2.6e+20, "valence_top_at": "zone-boundary point k = (0.5, 0.5, 0.5)", "distance_to_the_next_valence_band_eV": 0.9}, "ground_state": {"method": "r²SCAN+rVV10", "program": "dft", "energy_above_hull_meV_per_atom": 36, "magnetic_order": "none"}, "notes_on_the_results": {"notes": ["Holes, whose edge lies at the zone-boundary point k = (0.5, 0.5, 0.5): 1.29 mₑ in the ab plane and 210 along c, with a harmonic mean of 1.93. Their density-of-states mass, with all bands and valleys, is 4.74 mₑ. At the edge's own wavevector, the next band lies 1.21 eV lower. Among the states within 0.1 eV of the edge, that vertical distance falls to about 0.90 eV."]}, "run_times": {"this_property": ["r²SCAN+rVV10 single point with band energies (8 atoms, 3×3×3 k-mesh, bands at 27 k-points): 18 s on 4 vCPUs (Intel Xeon).", "r²SCAN+rVV10 single point with band energies, 4 runs (8 atoms, 3×3×3 k-mesh): from 13 s (bands at 163 k-points) to 24 s (bands at 253 k-points) on 16 vCPUs, summing to 69 s.", "BoltzTraP2, band interpolation and Boltzmann transport (8 atoms, 2 bands, 403 irreducible k-points): 3 s on 4 vCPUs (Intel Xeon).", "Together these used 20 vCPU-minutes."]}}